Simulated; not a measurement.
{"material": "amorphous Sb₅₇S₄₃", "nominal_atomic_percent": {"S": 43.0, "Sb": 57.0}, "how_its_cells_were_made": "A learned potential (a NEP) cooled 6 melts of about 100 atoms (starting temperature 1200 K) at 0.7 K/ps, under 0.3 GPa, and another, PET-MAD, annealed them. VASP, in r²SCAN+rVV10 without spin, then relaxed each glass's atoms and volume at 0 K. The melts were cooled under a load, which was chosen to bring six trial glasses near their measured densities. So fast a quench leaves more disorder than a real glass has, and the composition may really crystallise or unmix.", "cell": "Number 5 of 6. One cell's values scatter about the glass's.", "atoms_in_the_cell": {"S": 42, "Sb": 56}, "structure": {"method": "A learned potential's quench, last relaxed in r²SCAN+rVV10 by our DFT code.", "cubic_cell_side_angstrom": 14.122, "positions_angstrom": {"S": [[3.53, 9.86, 6.78], [8.54, 6.94, 3.85], [6.49, 13.76, 1.74], [2.93, 1.3, 6.1], [13.36, 7.34, 0.7], [0.86, 12.7, 2.61], [6.85, 2.32, 10.91], [6.33, 3.14, 1.71], [9.54, 0.62, 6.18], [0.61, 7.34, 9.11], [0.08, 4.04, 10.22], [7.21, 5.06, 6.4], [12.06, 10.64, 3.02], [6.49, 12.09, 7.01], [13.39, 11.35, 8.61], [11.11, 2.2, 9.36], [0.4, 0.54, 8.93], [4.47, 12.6, 4.02], [9.06, 11.28, 11.98], [0.76, 0.12, 12.99], [6.94, 8.54, 7.6], [0.33, 3.66, 6.78], [3.38, 1.16, 0.87], [8.89, 9.96, 5.26], [11.83, 13.21, 11.04], [4.25, 4.08, 12.71], [2.48, 10.76, 12.77], [11.39, 8.31, 8.75], [12.71, 11.03, 13.7], [7.95, 4.56, 13.25], [11.51, 1.81, 13.3], [2.87, 3.67, 3.07], [13.45, 0.27, 5.72], [8.48, 13.66, 9.43], [9.37, 1.5, 3.05], [8.3, 8.14, 10.94], [8.65, 4.8, 9.37], [1.83, 9.79, 3.8], [3.57, 0.7, 11.6], [13.94, 2.07, 1.78], [4.89, 3.76, 8.9], [9.95, 13.13, 0.61]], "Sb": [[10.0, 6.81, 5.88], [5.43, 11.42, 10.58], [1.59, 2.74, 8.68], [7.23, 3.23, 8.04], [12.81, 4.58, 3.73], [12.81, 5.81, 8.87], [5.04, 4.68, 5.31], [10.64, 13.88, 8.25], [11.99, 9.71, 10.76], [10.43, 7.38, 2.23], [8.22, 11.16, 9.61], [8.06, 1.38, 1.02], [7.03, 10.09, 0.44], [9.61, 3.28, 11.11], [6.07, 12.57, 13.51], [10.68, 10.72, 0.91], [4.87, 5.85, 1.37], [10.54, 11.21, 6.62], [5.22, 1.82, 13.05], [3.07, 12.94, 6.08], [1.92, 7.43, 4.36], [1.81, 3.16, 0.87], [0.67, 12.08, 11.7], [6.64, 13.47, 4.99], [6.24, 4.71, 11.35], [12.95, 0.18, 0.48], [4.44, 9.81, 1.84], [4.66, 1.8, 2.93], [3.66, 5.52, 7.69], [6.33, 8.24, 12.46], [10.88, 4.62, 1.58], [13.94, 5.9, 12.8], [8.38, 11.67, 3.51], [0.14, 10.43, 1.82], [7.51, 6.61, 0.41], [0.41, 8.34, 11.33], [4.9, 7.23, 3.95], [1.35, 6.41, 1.68], [3.27, 7.86, 0.06], [0.83, 2.08, 4.94], [4.68, 14.05, 9.57], [11.44, 5.67, 11.43], [5.36, 7.48, 9.09], [10.8, 4.01, 5.74], [5.9, 9.94, 5.86], [8.88, 3.96, 3.6], [10.25, 8.05, 12.42], [12.42, 7.39, 4.33], [12.88, 1.38, 11.15], [3.39, 12.15, 0.46], [3.48, 9.66, 9.22], [2.05, 12.79, 9.17], [0.38, 12.26, 5.03], [9.69, 13.67, 12.24], [10.71, 13.25, 4.51], [12.89, 9.58, 7.1]]}}, "density": {"method": "The volume that VASP's r²SCAN+rVV10 gave after the learned potential's quench.", "known_error": "It was about 4% under the measured density in 32 chalcogenide glasses and films.", "g_per_cm3": 4.81}, "thermal_conductivity": {"method": "Calculated by the harmonic theory of Allen and Feldman, in r²SCAN+rVV10 without spin, by our plane-wave PAW DFT code. That relaxed the cell's atoms again at its volume, to 0.003 eV/Å, and found its force constants by perturbation theory, at 300 eV and Γ. They were interpolated to 4×4×4 wavevectors, with the long-ranged forces of the Born charges. A mode's diffusivity sums its couplings to the others by the heat flux, and we gave that sum's delta function a Gaussian's standard deviation of 0.44 meV, which is four spacings of the lower half of the modes. The modes have Bose–Einstein statistics, and the structure is frozen at every temperature. Anharmonicity, the long free paths of sound waves, any electrons' heat and a film's interfaces are left out.", "known_error": "It usually reads low, and it failed its check on changes. For about 35 chalcogenide glasses and films at room temperature, it gave a median of about 0.75 of the measured value, and 0.6 to 1.15 for eight in ten. Most bulk selenides read about 0.7, as did Ge₂Sb₂Te₅, the best-measured film, while one laboratory's films and two Te-rich glasses mostly read high. It followed the changes among bulk Ge–Ga–Se glasses, but among like tellurides it did worse than assuming none. Other temperatures are unchecked, and many such glasses soften or crystallise below 600 K.", "at_300_k_w_per_m_k": 0.175, "along_x_y_and_z_at_300_k_w_per_m_k": [0.167, 0.177, 0.182], "by_temperature_w_per_m_k": {"100 K": 0.151, "150 K": 0.164, "200 K": 0.17, "250 K": 0.174, "300 K": 0.175, "400 K": 0.178, "500 K": 0.179, "600 K": 0.179}}, "dielectric_response": {"method": "Perturbation theory in r²SCAN+rVV10 by our DFT code, on one shifted k-point, with the ions' part from the harmonic modes at Γ. One soft mode can dominate that part in a cell.", "known_error": "These weren't checked against measurements, and defect levels in a quenched cell's gap can inflate them. In 99 chalcogenide cells the electronic constant was a median 6% above that of a method in VASP, and the static one 9%. In this cell, the program warned that the k-points may be too few for this response.", "electronic_dielectric_constant": 13.0, "static_dielectric_constant": 30.9, "mean_born_charges_e": {"S": -2.53, "Sb": 1.9}}, "run_times": ["r²SCAN+rVV10 relaxation, perturbation theory with a field and Allen–Feldman sums in our DFT code (98 atoms): 656 s on 16 vCPUs (AMD EPYC)."]}